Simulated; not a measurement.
{"formula": "CuAl2Cr3Se8", "space_group": "R3m", "property": "lattice thermal conductivity", "of": {"temperature_K": 300}, "method": {"name": "the phonons' Boltzmann equation with three-phonon, four-phonon and isotope scattering but none by spins, and wave-like tunnelling between branches, on forces from r²SCAN", "program": "The DFT code, phono3py 4.13 and FourPhonon 1.3, with our own scripts for the force constants", "known_error": "In our test of r²SCAN near 300 K on 44 crystals that are bonded in three dimensions, it lay typically 13% above single crystals' measured values and 50% above polycrystals', and one in ten was off by a factor of 2. None of those was a metal or a magnet, or held hydrogen."}, "notes": ["The crystal is taken as perfectly ordered, and any mixing of its elements on one kind of site, as in a solid solution, would usually lower the conductivity, and greatly if their masses differ widely.", "The conductivity is a mean over directions, for the perfect lattice as it is at 0 K, whether or not that survives to this temperature.", "The force constants were fitted to the forces in 50 randomly displaced supercells, with Born charges found by perturbation theory with PBEsol+U, on the crystal as relaxed in that, with a U of 2.8 eV on Cr.", "The forces are those of the antiferromagnetic state that was calculated, at 0 K. Heat that the spins carry is left out, and so is their scattering of phonons. That scattering would lower the lattice's part, above all where the spins are disordered. In our test at 300 K, MnF₂, MnO and MnTe, and NiO and Fe₂O₃ with a U, came out at 0.7 to 1.4 times their measured conductivities, but Cr₂O₃ at 3.4 times.", "The strongest bonds set the cubic forces' share, which says little of a loosely held atom.", "The carriers' medians are weighted by the heat that each mode carries, and that of the free path needn't be the product of the other two. These medians follow whichever modes still carry the heat, so more scattering can raise them.", "Branches are counted from the lowest at each wavevector.", "The phonons' mesh has 729 wavevectors, and a listed mode's share of the heat is that of all its equivalent wavevectors together. The modes nearest Γ also stand for the longer waves that the mesh misses, so their shares, and those of the lowest frequencies, depend on the mesh.", "Tunnelling between branches is in the conductivity, and is left out of the shares of the heat and of the medians.", "An element's sites are numbered in the order in which the structure lists them.", "The heat capacity and the diffusivity too are the vibrations' alone.", "Wavevectors q are in the reciprocal axes of the conventional cell.", "The remaining notes are on the crystal's structure and ground state.", "r²SCAN can choose the wrong magnetic order, or give one to a crystal that really has none."], "caution": "The crystal's structure or ground state is in some doubt; see the notes after the results.", "structure": {"cell": {"a": 7.423, "c": 18.18}, "sites": [["Cu", "3a", 0, 0, 0], ["Al", "3a", 0, 0, 0.2502], ["Al", "3a", 0, 0, 0.6331], ["Cr", "9b", 0.1715, 0.8285, 0.4578], ["Se", "3a", 0, 0, 0.383], ["Se", "3a", 0, 0, 0.8677], ["Se", "9b", 0.1576, 0.8424, 0.7124], ["Se", "9b", 0.178, 0.822, 0.2069]], "relaxed_in": "r²SCAN", "starting_structure": "a calculated one, made by putting other elements into a structure from the Materials Project or the Crystallography Open Database and relaxing it with the learned potential PET-OMat"}, "values": {"conductivity_W_per_m_K": 8.6, "conductivity_by_axis_W_per_m_K": {"a": 8.7, "b": 8.7, "c": 8.5}, "isotopically_pure_conductivity_W_per_m_K": 8.8, "conductivity_in_100_nm_grains_W_per_m_K": 3.9, "conductivity_by_axis_within_one_100_nm_grain_W_per_m_K": {"a": 4.0, "b": 4.0, "c": 3.9}, "frequency_below_which_heat_is_carried_in_100_nm_grains_cm-1": {"50%": 59, "90%": 127}, "percent_of_heat_by_the_lowest_three_branches_in_100_nm_grains": 78, "lattice_thermal_diffusivity_mm2_per_s": 4.7, "isochoric_heat_capacity_MJ_per_m3_K": 1.85, "heat_carriers": {"median_free_path_nm": 130, "median_speed_km_per_s": 2.7, "median_lifetime_ps": 37, "percent_of_heat_capacity_that_carries_half_the_heat": 0.64}, "frequency_below_which_heat_is_carried_cm-1": {"50%": 44, "90%": 89}, "percent_of_heat_by_frequency_cm-1": {"0 to 20": 11, "20 to 40": 30, "40 to 60": 29, "60 to 80": 17, "80 to 100": 3, "100 to 120": 2, "120 to 140": 3, "over 140": 3}, "percent_of_heat_by_branch": {"1": 26, "2": 40, "3": 23, "4": 1, "5": 1, "6": 1, "7 to 42": 8}, "modes_that_carry_the_most_heat": [{"branch": 2, "at": "q = (1/9, 0, 0)", "equivalent_wavevectors": 6, "frequency_cm-1": 16, "speed_km_per_s": 2.8, "lifetime_ps": 300, "percent_of_heat": 5.5}, {"branch": 3, "at": "q = (1/9, 0, 0)", "equivalent_wavevectors": 6, "frequency_cm-1": 29, "speed_km_per_s": 5.0, "lifetime_ps": 76, "percent_of_heat": 4.5}, {"branch": 1, "at": "q = (1/9, 0, 0)", "equivalent_wavevectors": 6, "frequency_cm-1": 15, "speed_km_per_s": 2.6, "lifetime_ps": 200, "percent_of_heat": 3.4}, {"branch": 2, "at": "q = (0, 1/9, 1/3)", "equivalent_wavevectors": 6, "frequency_cm-1": 25, "speed_km_per_s": 2.9, "lifetime_ps": 180, "percent_of_heat": 3.2}, {"branch": 2, "at": "q = (1/9, 0, 1/3)", "equivalent_wavevectors": 6, "frequency_cm-1": 25, "speed_km_per_s": 3.0, "lifetime_ps": 170, "percent_of_heat": 3.2}, {"branch": 1, "at": "q = (0, 1/9, 1/3)", "equivalent_wavevectors": 6, "frequency_cm-1": 24, "speed_km_per_s": 2.9, "lifetime_ps": 160, "percent_of_heat": 3.0}, {"branch": 3, "at": "q = (1/9, 0, 1/3)", "equivalent_wavevectors": 6, "frequency_cm-1": 42, "speed_km_per_s": 4.9, "lifetime_ps": 46, "percent_of_heat": 2.4}, {"branch": 3, "at": "q = (1/9, 1/9, 1/3)", "equivalent_wavevectors": 12, "frequency_cm-1": 57, "speed_km_per_s": 4.6, "lifetime_ps": 25, "percent_of_heat": 1.9}], "heat_capacity_weighted_anharmonic_linewidth_percent_of_frequency": 0.93, "cubic_forces_at_classical_thermal_displacements_percent_of_harmonic": 17, "four_phonon_percent_of_heat_carrying_phonons_scattering": 5, "tunnelling_percent_of_conductivity": 2}, "ground_state": {"method": "r²SCAN", "program": "dft", "energy_above_hull_meV_per_atom": 7, "magnetic_order": "antiferromagnetic"}, "notes_on_the_results": {"notes": ["The conductivity would be 6% higher without four-phonon scattering, and 1% lower in the relaxation-time approximation.", "Our own correction for the longest sound waves, which phono3py's mesh samples poorly, gives 14% of the conductivity.", "The grains' walls are taken to scatter every phonon. The conductivity in grains includes 0.16 W/(m K) of tunnelling, which was calculated again with the walls' scattering added to the modes' widths. The values by axis within one grain include tunnelling.", "By the fitted force constants, the lowest optical mode at Γ is 93 cm⁻¹, with 60% of its kinetic energy on Se (32% on Se3 and 12% on Se1), 20% on Cu and 11% on Cr; and the lowest mode of the waves that double the cell, at q = (0, 0, 3/2), is 54 cm⁻¹, moving the atoms mostly perpendicular to c, with 67% of its kinetic energy on Se (28% on Se3 and 18% on Se4) and 22% on Cr. A mode can be low because its atoms are heavy, so these shares needn't show which atom is held most loosely.", "A separate calculation of its harmonic spectrum, by frozen waves, found no imaginary mode at its own wavevectors.", "The remaining notes are on the crystal's structure and ground state.", "Without a U, the gap in r²SCAN of a compound with moments on an open d shell can be several times too narrow."]}, "run_times": {"this_property": ["Drawing of randomly displaced supercells: 2 s on 4 vCPUs (Intel Xeon).", "r²SCAN single point, 30 runs (spin-polarised): from 61 s to 4.1 min (both of those: 140 atoms, 4 k-points) on 16 vCPUs, summing to 53 min.", "r²SCAN single point, 14 runs (spin-polarised): from 5 s (140 atoms, 3 k-points) to 6 s (112 atoms, 2×2×2 k-mesh) on one H100 GPU, summing to 79 s.", "r²SCAN single point, 10 runs (84 atoms, spin-polarised): from 2.6 min (6 k-points) to 9.1 min (2×2×2 k-mesh) on 4 vCPUs, summing to 48 min.", "PBEsol+U single point, 2 runs (28 atoms, spin-polarised): 18 s (25 k-points) and 25 s (64 k-points) on 4 vCPUs.", "PBEsol+U single point (28 atoms, 128 k-points, spin-polarised): 25 s on 16 vCPUs (AMD EPYC).", "PBEsol+U relaxation (28 atoms, 32 k-points, spin-polarised, 5 steps): 55 s on 4 vCPUs (Intel Xeon 6975P-C).", "PBEsol+U single point with band energies, 2 runs (28 atoms, 64 k-points, spin-polarised): 1.9 min (bands at 28 k-points) and 4.3 min (bands at 46 k-points) on 4 vCPUs.", "PBEsol+U DFPT permittivity and Born charges with their ground state (28 atoms, 64 k-points, further k-points of its own for the field's response, spin-polarised): 4.4 min on 16 vCPUs (AMD EPYC).", "phono3py and FourPhonon, phonon Boltzmann transport with three-phonon scattering and randomly sampled four-phonon processes, after a fit of force constants to given forces (14 atoms, 729 three-phonon q-points): 8.1 min on 16 vCPUs (AMD EPYC).", "Together these used 21 vCPU-hours and 79 s of an H100."]}}